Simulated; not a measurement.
{"formula": "Na5Gd4Si4O16F", "space_group": "I-4", "property": "Bader charges", "method": {"name": "r²SCAN, with Bader's analysis of the density", "program": "our DFT code", "known_error": "In our tests on over 100 crystals, our DFT code's and VASP's mean charges of an element differed by 0.01 e in the median, and by about 0.3 e at most, in perchlorates, where our DFT code's match a calculation with all the electrons."}, "notes": ["A Bader charge is not an oxidation state: in a salt it's usually smaller, and in an alloy it also counts how the atoms share the space.", "Our own script averages the atoms' charges, and gives any maximum of the density on a bond between two like atoms of a non-metal or metalloid to those atoms.", "The remaining notes are on the crystal's structure and ground state.", "The gap in r²SCAN is typically 20 to 30% too narrow, by our tests.", "r²SCAN can choose the wrong magnetic order, or give one to a crystal that really has none."], "caution": "The crystal's structure or ground state is in some doubt; see the notes after the results.", "values": {"mean_charges_e": {"Na": 0.89, "Gd": 2.22, "Si": 3.3, "O": -1.61, "F": -0.84}, "mean_basin_volumes_Å3": {"Na": 8.7, "Gd": 13.8, "Si": 2.8, "O": 15.6, "F": 12.0}}, "structure": {"cell": {"a": 11.689, "c": 5.439}, "sites": [["Na", "2a", 0, 0, 0], ["Na", "8g", 0.0889, 0.3943, 0.4875], ["Gd", "8g", 0.1159, 0.8169, 0.4768], ["Si", "8g", 0.1031, 0.2474, 0.9893], ["O", "8g", 0.0345, 0.2101, 0.7413], ["O", "8g", 0.0482, 0.1851, 0.2287], ["O", "8g", 0.1079, 0.386, 0.0217], ["O", "8g", 0.2032, 0.7658, 0.062], ["F", "2b", 0, 0, 0.5]], "relaxed_in": "r²SCAN", "starting_structure": "a calculated one from the Materials Project"}, "ground_state": {"method": "r²SCAN", "program": "our DFT code", "energy_above_hull_meV_per_atom": 0, "magnetic_order": "antiferromagnetic", "kind_of_order_is_decided_in_this_method": false}, "notes_on_the_results": {"notes": ["The remaining notes are on the crystal's structure and ground state.", "The magnetic order is undecided, since the lowest states are too close to rank with confidence."]}, "run_times": {"this_property": ["Our DFT code, r²SCAN single point with Bader charges (30 atoms, 160 k-points, spin-polarised): 2.2 min on 16 vCPUs (AMD EPYC)."]}}